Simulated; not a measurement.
{"formula": "Sc5Co4Zn", "space_group": "P4/mmm", "property": "altermagnetism and spin splitting", "method": {"name": "r²SCAN", "program": "dft", "known_error": "Its classing of a given order agreed with a second analysis for all 137 antiferromagnets in our tests, so it is as sure as the calculated order and structure."}, "notes": ["The remaining notes are on the crystal's structure and ground state.", "r²SCAN puts the magnetic metals Cr, Fe and Co too low in energy beside many of their compounds, so one that has been made can seem unstable, most of all where that element is among its competing phases.", "r²SCAN can give a metal moments that are too large, or that the real one lacks, and can choose the wrong order."], "values": {"is_altermagnet": false, "largest_spin_moment_within_a_sphere_μB": 1.26}, "structure": {"cell": {"a": 3.167, "c": 16.107}, "sites": [["Sc", "1a", 0, 0, 0], ["Sc", "2g", 0, 0, 0.193], ["Sc", "2g", 0, 0, 0.3856], ["Co", "2h", 0.5, 0.5, 0.0973], ["Co", "2h", 0.5, 0.5, 0.2938], ["Zn", "1d", 0.5, 0.5, 0.5]], "relaxed_in": "r²SCAN", "starting_structure": "a calculated one from the Open Quantum Materials Database"}, "ground_state": {"method": "r²SCAN", "program": "dft", "energy_above_hull_meV_per_atom": 4, "magnetic_order": "antiferromagnetic"}, "notes_on_the_results": {"notes": ["In the calculated order, spins are parallel out to 6.33 Å, and opposed in all of the Co2–Co2 pairs at 6.64 Å and in none of the Co1–Co2 pairs at 7.05 Å. An element's sites are numbered as they come in the structure. The real crystal's pattern can be another.", "It isn't an altermagnet, since a translation takes one spin's atoms to the other's, which makes the two spins' bands the same at every k-point. None of the orders that were searched is one."]}}